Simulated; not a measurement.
{"film": "amorphous In–Ga–Zn oxide (In:Ga:Zn = 2:1:1)", "defect": "one added H", "method": "Plane-wave PAW DFT in VASP 6.6.1, with the potentials In_d, Ga_d_GW, Zn, O and H, at 450 eV, in a periodic amorphous cell of about 72 metal atoms, made self-consistent at the one k-point (¼, ¼, ¼). Each run begins with a rough one in PBEsol, which in a charged cell gives a BRMIX warning, as it starts from neutral atoms. Every run is a single point at a structure that r²SCAN relaxed in our DFT code, in a cell that a learned potential had quenched. A defect's structure is a minimum from a search about one site. It needn't be the lowest there, nor its charge the stable one. The cell has one defect for about 100 O, and a uniform background cancels any charge. Its O are matched to the perfect film's by the least movement, which also names any vacant site, and a distance from the defect is from the nearest of that site and its H. The O K edge is the absorption of X-rays by one O's 1s electron, in the dipole approximation, as the mean of three polarisations. The cell is made self-consistent, without spin, with a whole 1s electron or half of one taken from that O and from the cell, in the meta-GGA r²SCAN or LAK. With that density held, the empty levels are found at four special k-points. A line's energy is its level, plus the cost in total energy of the whole hole in the same functional, plus one constant for each method, which puts crystalline ZnO's highest peak at 537.6 eV, the median of seven published spectra, which span 1.1 eV. Lines are Gaussians, 1 eV wide at half height, and there are no vibrations or excitations of a second electron. Everything is for 528 to 548 eV. The edge is where the cross-section first reaches 0.25 Mb, the mean energy is weighted by it, and a peak is a maximum that stands out by 3% of the highest. An initial-state shift is the depth of r²SCAN's 1s level with no hole, less the mean in the perfect cell. For that, the levels of the half of the atoms that lie furthest from the defect are aligned with the perfect cell's. The O is the hydroxyl's, or at a vacancy the one within 4 Å whose level the vacancy changes most, up or down. It's compared with the O at the same site of the perfect film. A film's spectrum would be the mean over all its O. The initial-state shifts aren't corrected for the charged defect's periodic images or background. In, Ga and Zn count as bonded to O within 2.65, 2.35 and 2.5 Å, and to H within 2.45, 2.2 and 2.25, and H to O within 1.3.", "film's_making": "The film is modelled by 8 cubic, periodic and stoichiometric cells of 171 atoms, with no surface and no hydrogen of their own. A learned potential cooled each from a melt, at 10 K/ps from 1,900 to 700 K, at no pressure. r²SCAN relaxed the cells to zero pressure, though a cube keeps a shear stress of about 1 GPa, and aged them: it put a vacancy (neutral, and +2) or a proton at each O, or a hydride beside each metal atom, relaxed, undid that and relaxed again, and kept any form that was over 0.04 eV lower with no O–O or metal–metal bond. A wider search can still find lower ones. A sputtered or ALD film isn't made so, and its structure may differ.", "known_errors": "At three sites in r²SCAN with a whole hole, a 3×3×3 mesh in place of the four k-points changed the cross-section by 1% on average, and moved the edge and peaks by at most 0.1 eV, though a faint peak can come or go. No larger cell was tried, and no second code has repeated a spectrum.", "lab_check": "Six measured peaks of crystalline β-Ga₂O₃, In₂O₃ and Mg(OH)₂ were compared with our nearest ones. On the scale that we had fixed beforehand, from the highest peaks of ZnO and MgO, r²SCAN's with a whole hole were 1.0 eV off on average, or 30% of the peaks' spacing, which misses our bar of 15%. That matched different peaks of MgO, so after seeing the spectra we set the scale here on ZnO alone. On it the miss is 0.5 eV (15%) with a whole hole in either functional, which is no fresh test. Half a hole does as well on the oxides, but gives no separate first peak in the hydroxide. The heights weren't checked, and we found no measured spectrum of a film like these or of a defect.", "series": "O K edges: added H atoms in amorphous In–Ga–Zn oxide (In:Ga:Zn = 2:1:1)", "cell": {"name": "cell 6, site 140", "atoms_with_no_defect": "In36 Ga18 Zn18 O99", "side_Å": 13.0, "film's_density_g/cm³": 6.1}, "charge": "+1", "hydrogen_is": "a hydroxyl", "atoms_within_4_Å_of_the_defect_or_described_below,_by_their_numbers_in_this_cell,_xyz_in_Å": "H 171: 0.00 0.00 0.00; O 162: -0.70 -0.65 -0.18; O 111: -0.15 1.19 2.01; O 156: 0.72 1.51 -1.65; Zn 69: -1.15 -0.39 2.07; Ga 37: -2.31 0.22 -0.83; O 170: 2.24 -0.59 -1.12; In 13: 0.42 -0.24 -2.64; Zn 60: -0.55 -2.70 0.60; O 141: -2.16 2.03 -0.81; Ga 39: 2.40 1.84 -0.85; O 140: 1.44 -2.71 0.95; O 129: -2.75 0.61 1.55; O 96: -1.89 -0.14 -2.69; Ga 40: 2.40 -2.33 -0.53; O 166: -1.45 -2.18 2.28; In 3: -1.83 2.47 1.66; O 110: 2.97 1.81 1.00; In 30: -0.36 3.33 -1.47; O 76: -2.39 -2.68 -0.89; O 137: 0.16 -2.12 -3.35; Zn 64: 3.44 0.28 2.01", "O": "atom 162", "is": "a hydroxyl's O", "neighbours_(and_how_many_O_each_metal_has)": "Ga at 1.94 Å (4 O), Zn at 2.19 Å (5 O), Zn at 2.31 Å (4 O); H at 0.973 Å", "from_the_defect_Å": 0.97, "in_the_perfect_film": "Ga at 1.89 Å (5 O), Zn at 2.07 Å (5 O), Zn at 2.09 Å (4 O), In at 2.14 Å (5 O)", "moved_from_there_Å": 0.12, "initial-state_shift_in_r²SCAN_eV": 1.16, "of_which_the_change_from_the_perfect_film_eV": 1.24, "absorption_in_the_perfect_film": {"cross-section_in_Mb_at_every_0.5_eV_from_528_eV": {"r²SCAN, whole hole": "0.00 0.00 0.00 0.00 0.00 0.01 0.03 0.08 0.16 0.29 0.46 0.68 1.03 1.19 1.02 0.92 0.82 0.86 0.96 0.92 0.86 0.82 0.75 0.65 0.56 0.54 0.55 0.53 0.45 0.36 0.30 0.28 0.29 0.30 0.27 0.26 0.27 0.28 0.28 0.29 0.29", "r²SCAN, half a hole": "0.00 0.00 0.00 0.00 0.01 0.03 0.06 0.12 0.19 0.28 0.38 0.55 0.80 0.93 1.09 1.14 1.00 0.94 1.04 1.08 1.09 1.07 1.02 0.88 0.78 0.76 0.79 0.72 0.59 0.47 0.40 0.38 0.39 0.35 0.31 0.31 0.32 0.33 0.34 0.33 0.32", "LAK, whole hole": "0.00 0.00 0.00 0.00 0.00 0.01 0.04 0.08 0.17 0.30 0.45 0.68 1.03 1.17 1.01 0.90 0.81 0.85 0.91 0.87 0.83 0.79 0.73 0.63 0.55 0.52 0.53 0.51 0.43 0.35 0.30 0.28 0.29 0.29 0.26 0.25 0.26 0.27 0.28 0.29 0.28"}, "peaks_in_eV_(and_Mb)": {"r²SCAN, whole hole": "534.4 (1.20), 537.1 (0.96)", "r²SCAN, half a hole": "535.3 (1.16), 537.8 (1.09)", "LAK, whole hole": "534.4 (1.17), 537.0 (0.91)"}, "edge_eV": {"r²SCAN, whole hole": 532.36, "r²SCAN, half a hole": 532.34, "LAK, whole hole": 532.33}, "mean_energy_eV": {"r²SCAN, whole hole": 538.38, "r²SCAN, half a hole": 538.75, "LAK, whole hole": 538.33}}, "absorption_with_the_defect": {"cross-section_in_Mb_at_every_0.5_eV_from_528_eV": {"r²SCAN, whole hole": "0.00 0.00 0.00 0.00 0.00 0.00 0.00 0.00 0.00 0.01 0.04 0.11 0.22 0.40 0.67 1.13 1.75 1.91 1.60 1.35 1.05 0.83 0.78 0.71 0.62 0.60 0.59 0.52 0.48 0.47 0.44 0.39 0.33 0.28 0.26 0.27 0.29 0.32 0.33 0.33 0.30", "r²SCAN, half a hole": "0.00 0.00 0.00 0.00 0.00 0.00 0.00 0.00 0.01 0.02 0.05 0.10 0.17 0.24 0.37 0.65 1.01 1.21 1.36 1.49 1.40 1.36 1.35 1.13 0.95 0.93 0.85 0.74 0.71 0.69 0.63 0.53 0.43 0.36 0.34 0.35 0.37 0.37 0.38 0.35 0.32", "LAK, whole hole": "0.00 0.00 0.00 0.00 0.00 0.00 0.00 0.00 0.00 0.02 0.05 0.12 0.24 0.43 0.70 1.18 1.80 1.89 1.50 1.26 0.99 0.76 0.72 0.68 0.61 0.57 0.58 0.53 0.48 0.47 0.45 0.39 0.33 0.29 0.27 0.26 0.28 0.30 0.32 0.31 0.29"}, "peaks_in_eV_(and_Mb)": {"r²SCAN, whole hole": "536.3 (1.93)", "r²SCAN, half a hole": "537.5 (1.49)", "LAK, whole hole": "536.3 (1.95)"}, "edge_eV": {"r²SCAN, whole hole": 534.09, "r²SCAN, half a hole": 534.56, "LAK, whole hole": 534.03}, "mean_energy_eV": {"r²SCAN, whole hole": 539.08, "r²SCAN, half a hole": 539.83, "LAK, whole hole": 539.04}}, "change_from_the_perfect_film_eV": {"edge": {"r²SCAN, whole hole": 1.73, "r²SCAN, half a hole": 2.23, "LAK, whole hole": 1.71}, "mean energy": {"r²SCAN, whole hole": 0.71, "r²SCAN, half a hole": 1.08, "LAK, whole hole": 0.71}}, "run_times": ["r²SCAN ground state, with core levels and field gradients, in VASP, 2 runs (171 to 172 atoms): 719 to 968 s each on 16 vCPUs (AMD EPYC).", "r²SCAN single point with a core hole, and its absorption at that density, in VASP, 2 runs (171 to 172 atoms): 1,644 to 2,829 s each on 16 vCPUs (AMD EPYC).", "r²SCAN single point with half a core hole, and its absorption at that density, in VASP, 2 runs (171 to 172 atoms): 2,180 to 3,283 s each on 16 vCPUs (AMD EPYC, Intel Xeon).", "LAK single point with a core hole, and its absorption at that density, in VASP, 2 runs (171 to 172 atoms): 2,082 to 3,364 s each on 16 vCPUs (AMD EPYC, Intel Xeon).", "LAK ground state, with core levels and field gradients, in VASP, 2 runs (171 to 172 atoms): 634 to 664 s each on 16 vCPUs (AMD EPYC, Intel Xeon)."]}